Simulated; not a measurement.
{"formula": "AsO2", "space_group": "P2_1/m", "property": "Bader charges", "method": {"name": "r²SCAN+rVV10, with Bader's analysis of the density", "program": "our DFT code", "known_error": "In our tests on over 100 crystals, our DFT code's and VASP's mean charges of an element differed by 0.01 e in the median, and by about 0.3 e at most, in perchlorates, where our DFT code's match a calculation with all the electrons."}, "notes": ["Sites are numbered by element in the order of the structure's list, and are given only where an element's atoms differ by 0.05 e or more.", "A Bader charge is not an oxidation state: in a salt it's usually smaller, and in an alloy it also counts how the atoms share the space.", "Our own script averages the atoms' charges, and gives any maximum of the density on a bond between two like atoms of a non-metal or metalloid to those atoms.", "The remaining notes are on the crystal's structure and ground state.", "The gap in r²SCAN+rVV10 is typically 20 to 30% too narrow, by our tests."], "structure": {"cell": {"a": 4.611, "b": 6.761, "c": 5.31, "beta": 91.56}, "sites": [["As", "2e", 0.208, 0.25, 0.21], ["As", "2e", 0.7121, 0.25, 0.6156], ["O", "2e", 0.3454, 0.25, 0.5373], ["O", "2e", 0.8387, 0.25, 0.3121], ["O", "4f", 0.2058, 0.5519, 0.2124]], "relaxed_in": "r²SCAN+rVV10", "starting_structure": "a calculated one from the Alexandria database"}, "values": {"mean_charges_e": {"As": 2.4, "O": -1.2}, "charges_of_unlike_sites_e": {"As1": 1.96, "As2": 2.83}, "mean_basin_volumes_Å3": {"As": 11.2, "O": 15.1}}, "ground_state": {"method": "r²SCAN+rVV10", "program": "our DFT code", "energy_above_hull_meV_per_atom": 33, "magnetic_order": "none"}, "notes_on_the_results": {"notes": ["The remaining notes are on the crystal's structure and ground state.", "The crystal lies 33 meV per atom above another structure of this formula, a measured one (COD 9007637) in space group Pnma."]}, "run_times": {"this_property": ["Our DFT code, r²SCAN+rVV10 single point with Bader charges (12 atoms, 224 k-points): 12 s on 16 vCPUs (AMD EPYC)."]}}